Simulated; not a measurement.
{"property": "adsorption energy", "adsorbate": "EtSH", "adsorbate_name": "ethanethiol", "adsorbate_formula": "C2H6S", "surface": "bare tetragonal SrTiO₃(001), TiO₂-ended", "series": ["Adsorption of EtSH on bare TiO₂ and SrTiO₃, changing the form and face"], "definition": "The energy of the slab with one adsorbate, less those of the relaxed clean slab and the free adsorbate, so that a negative one means binding. It has no zero-point, thermal or spin–orbit term.", "method": "Plane-wave PAW DFT, with a dipole correction and Gaussian smearing of 0.01 eV, extrapolated to none. r²SCAN+rVV10 relaxed the slabs at a cutoff of 570 eV with a shifted 2×2 mesh. rev-vdW-DF2, RPBE-D3, HSE06-D3 and ωB97M-V are self-consistent single points on those structures, at 510 eV (570 for ωB97M-V). D3 is the dftd3 library's, with zero damping for RPBE and Becke–Johnson damping for HSE06. The free adsorbate is in a box, at Γ, relaxed from a conformer that the learned potential OrbMol chose. The DFT code's cutoffs are the middle of a smooth edge, and its single points have its search for lower electronic states. The slab's runs have no spin, and that with the adsorbate was tested for a magnetic state.", "slab": "The slab was cut from the bulk crystal, with 5 planes, of which the lowest 2 are held. Its back is bare and relaxed. Its cell has 24 Ti, 64 O and 16 Sr, and one adsorbate on one side, which is 0.83 per nm².", "search": "The learned potential PET-MAD with D3 proposed poses from 80 starts and 48 further moves. DFT took a few steps in 10 trials, and went on to relax 5. The search was for the whole molecule, and didn't look for its reactions, whose products may lie much lower. Starts were put in contact, so a barrier may lie between the gas and a structure here.", "known_errors": "Against 25 measured energies of small molecules on bare MgO, TiO₂ and ZnO, r²SCAN+rVV10 passed our check. It missed them by 0.12 eV on average (20% of their mean), always binding too strongly, and changes between like cases by 0.08 eV (23%). The other methods' errors in the energies were 9% in rev-vdW-DF2, 17% in RPBE-D3, 24% in HSE06-D3 and 19% in ωB97M-V. None of those adsorbates had S, so this case counts as unchecked. In 76 adsorptions of molecules on silicon and, less often, its oxide and nitride, mostly weak ones, the mean differences from our values corrected to CCSD(T) were 8% (0.05 eV) for r²SCAN+rVV10, 10% for rev-vdW-DF2, 12% for ωB97M-V, 15% for RPBE-D3 and 17% for HSE06-D3. In 70 random cases, two searches that were at least as thorough as this one differed by over 0.05 eV in five (by up to 1.2 eV, or about 50%), and in a sixth only one of them found a minimum with the molecule whole. So a lower structure is missed in a few per cent or more. In 25 cases, 1.3 to 2 times the area moved the energy by 0.02 eV on average (1%), and 0.19 at most. In 27 cases on nine crystalline faces, a slab half as thick again moved it by 0.01 eV on average (1%) and 0.08 at most, but on rutile TiO₂(110) the thickness moved it by up to 0.3 eV (12%).", "notes": ["This slab is the plain cut of the crystal's low-temperature form, and leaves out any reconstruction of the real face."], "adsorption_energy_eV": {"r²SCAN+rVV10": -1.05, "rev-vdW-DF2": -0.91, "RPBE-D3": -0.96, "HSE06-D3": -1.18, "ωB97M-V": -1.07}, "agreement": "The 5 functionals agree on the sign. They span 0.27 eV, or 26% of r²SCAN+rVV10's value.", "log10_of_the_desorption_rate_per_s": {"about": "Only an estimate, which takes the binding energy for the barrier. Its prefactor of 1e16 per second is assumed, and could be off by two or three powers of ten. Each 0.1 eV of error in the energy is about another, and r²SCAN+rVV10 mostly binds too strongly, so the true rate is probably higher, and may lie outside the range. A reaction may come first.", "150 °C": {"r²SCAN+rVV10": 3, "range_over_the_functionals": [2, 5]}, "300 °C": {"r²SCAN+rVV10": 7, "range_over_the_functionals": [6, 8]}}, "in_r²SCAN+rVV10": {"geometry": {"about": "A bond here is a distance within 0.4 Å of the sum of two covalent radii, or 0.3 Å with H.", "binding": "Its S is bonded to 1 Ti of the surface.", "bonds_to_the_surface": {"adsorbate S (which had bonds to 1 C and 1 H) to surface Ti (which had bonds to 5 O)": {"ang": [2.66], "bond_index_ICOBI": [0.34]}}, "height_of_its_lowest_S_over_the_outermost_O_and_Ti_ang": 2.65, "its_most_changed_bonds_free_and_adsorbed_ang": {"S–C": [[1.822, 1.834]]}, "angles_free_and_adsorbed_deg": {"at its bonded S": [[96.6], [97.9]]}, "largest_move_in_the_slab_but_for_H_ang": {"Ti": 0.08}, "shortest_distance_to_its_periodic_images_ang": 7.27}, "parts_of_the_energy_eV": {"straining_the_slab": 0.11, "straining_the_adsorbate": 0.04, "joining_the_two_in_those_shapes": -1.2}, "rVV10's_term_within_the_whole_eV": -0.3, "bader_charges_e": {"net_on_the_adsorbate's_atoms": 0.08, "at_its_closest_bonds_before_and_after": {"adsorbate S (which had bonds to 1 C and 1 H)": [0.0, -0.05], "surface Ti (which had bonds to 5 O)": [2.29, 2.28]}}, "dipole_of_the_free_adsorbate_debye": 1.72, "shift_of_the_vacuum_level_on_adsorption_eV": -0.44, "structure": {"about": "In Å, from the slab's nearest atom, with z along the outward normal.", "cell_ang": [[11.005, 0.0, 0.0], [0.0, 11.005, 0.0], [0.0, 0.0, 29.0]], "adsorbate": ["C -0.48 0.79 3.06", "C 1.01 0.67 2.82", "S 1.46 -1.10 2.69", "H -0.78 1.83 2.98", "H -1.04 0.20 2.32", "H -0.77 0.42 4.05", "H 1.30 1.15 1.89", "H 1.58 1.09 3.66", "H 2.79 -0.95 2.53"], "nearest_atoms_of_the_slab": ["O 0.00 0.00 0.00", "O 2.77 0.03 0.03", "Ti 1.22 -1.40 0.06", "Ti -1.51 1.40 -0.02", "O 0.00 2.75 0.12", "O 2.75 2.76 0.11", "O -2.74 0.01 0.08", "O 2.75 -2.75 0.10", "Ti 4.01 1.39 -0.03", "O -0.02 -2.74 0.06", "Ti 1.25 4.12 -0.02", "O -2.76 2.76 0.09", "Sr 1.29 1.34 -1.76", "O 5.51 0.02 0.08"]}}, "orbital_levels_from_the_vacuum_eV": {"about": "A thin slab's edges differ from a thick crystal's, and may be those of either face. An empty level within 1.2 eV of the vacuum is left out.", "r²SCAN+rVV10": {"clean_slab_over_the_whole_zone": {"highest_filled": -5.5, "lowest_empty": -3.78}, "free_adsorbate": {"highest_filled": -5.78}, "clean_slab_on_the_mesh": {"highest_filled": -5.65, "lowest_empty": -3.76}, "with_the_adsorbate_on_the_mesh": {"highest_filled": -5.22, "lowest_empty": -3.33, "shares_of_those_on_the_adsorbate": [0.0, 0.0]}}, "HSE06": {"clean_slab_over_the_whole_zone": {"highest_filled": -6.16, "lowest_empty": -3.3}, "free_adsorbate": {"highest_filled": -6.4}, "clean_slab_on_the_mesh": {"highest_filled": -6.31, "lowest_empty": -3.28}, "with_the_adsorbate_on_the_mesh": {"highest_filled": -5.89, "lowest_empty": -2.85, "shares_of_those_on_the_adsorbate": [0.0, 0.0]}}}, "runs_below": "They are those on the slab with its adsorbate, and any that ran out of memory. The references' had like inputs, and are left out with their warnings. The first steps were stopped after six on purpose, which the DFT code can call a failure.", "run_times": ["search for poses with the learned potential PET-MAD-S 1.6.0 and D3 (113 atoms): 1,366 s on 16 vCPUs (Intel Xeon).", "r²SCAN+rVV10 first steps from several poses in the DFT code, 3 runs (113 atoms): 639 to 1,906 s each on 8 vCPUs (Intel Xeon).", "r²SCAN+rVV10 relaxation, 5 runs (113 atoms): 156 to 3,445 s each on 8 vCPUs (AMD EPYC, Intel Xeon).", "r²SCAN+rVV10 single point, 2 runs (113 atoms): 255 to 369 s each on 16 vCPUs (AMD EPYC).", "rev-vdW-DF2 and RPBE single points (113 atoms): 139 s on 8 vCPUs (Intel Xeon).", "run in the DFT code that needed more memory, 4 runs: 543 to 1,983 s each on 8 vCPUs (AMD EPYC, Intel Xeon).", "HSE06 single point (113 atoms): 802 s on 16 vCPUs (AMD EPYC).", "ωB97M-V single point (113 atoms): 4,833 s on 16 vCPUs (Intel Xeon)."]}